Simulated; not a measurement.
{"formula": "Pd3Ag2Au3", "space_group": "Immm", "property": "plasma frequency and Fermi velocity", "method": {"name": "r²SCAN", "program": "The DFT code and BoltzTraP2 26.3.1", "known_error": "In our tests on 28 metals, its plasma frequencies missed the measured ones by 13% in the median and were mostly too high, most of all in the magnets Fe and FeSn, at 1.7 and 2.6 times the measured."}, "notes": ["BoltzTraP2 interpolated the bands from 5117 irreducible k-points. The sums over the Fermi surface are at 300 K, without spin–orbit coupling. The plasma frequency is Drude's, unscreened. All electrons are taken to have one mean free path λ, which isn't calculated. Correlations that make electrons heavier are left out."], "values": {"plasma_frequency_eV": 5.23, "rms_fermi_velocity_1e5_m_per_s": 8.87, "resistivity_times_mean_free_path_1e-16_ohm_m2": 16.7, "lowest_plasma_frequency_eV": 4.87, "highest_plasma_frequency_eV": 5.85, "resistivity_times_mean_free_path_along_best_axis_1e-16_ohm_m2": 13.5, "resistivity_times_mean_free_path_along_worst_axis_1e-16_ohm_m2": 19.0}, "structure": {"cell": {"a": 3.954, "b": 4.076, "c": 16.272}, "sites": [["Pd", "2a", 0, 0, 0], ["Pd", "4j", 0.5, 0, 0.3759], ["Ag", "4i", 0, 0, 0.2505], ["Au", "2c", 0.5, 0.5, 0], ["Au", "4j", 0.5, 0, 0.1244]], "relaxed_in": "r²SCAN", "starting_structure": "a calculated one from the Open Quantum Materials Database"}, "ground_state": {"method": "r²SCAN", "program": "dft", "energy_above_hull_meV_per_atom": 0, "magnetic_order": "none"}, "notes_on_the_results": {"notes": ["The plasma frequency is 5.85 eV along a, 4.91 along b and 4.87 along c, with a root mean square of 5.23. On their own k-mesh, these sums have 0.22 states per eV and atom at the Fermi level.", "The resistivity times λ is 13.5 × 10⁻¹⁶ Ω m² along a, 18.8 along c and 19.0 along b, with a harmonic mean of 16.7."]}, "run_times": {"this_property": ["r²SCAN single point with band energies (8 atoms, 320 k-points, bands at 98 k-points): 23 s on 4 vCPUs (AMD EPYC).", "r²SCAN single point with band energies, 13 runs (8 atoms, 320 k-points): from 12 s (bands at 282 k-points) to 26 s (bands at 867 k-points) on 16 vCPUs, summing to 4.2 min.", "BoltzTraP2, band interpolation and Boltzmann transport, 4 runs (8 atoms, 7 bands): from 13 s (98 irreducible k-points) to 38 s (1,734 irreducible k-points) on 4 vCPUs (AMD EPYC), summing to 88 s.", "BoltzTraP2, band interpolation and Boltzmann transport (8 atoms, 7 bands, 5,117 irreducible k-points): 81 s on 32 vCPUs (AMD EPYC).", "Together these used 2.0 vCPU-hours."]}}